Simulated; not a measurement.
{"formula": "NdRh3B", "space_group": "Pm-3m", "property": "phonon spectrum", "method": {"name": "harmonic phonons by finite displacements in r²SCAN", "program": "Our DFT code for the forces and phonopy 4.13 for the interpolation, with our own scripts for the force constants and sums", "known_error": "In our tests on crystals that r²SCAN makes magnetic metals, the highest optical frequency at Γ, without any longitudinal shift, was typically 4% from the measured one and at worst 19% (12 crystals), but it gave a stable ferromagnet (hcp Co) a large imaginary mode in two programs."}, "notes": ["The force constants are from frozen waves at 5 distinct wavevectors, on a superlattice that is at least 11 Å across.", "The electrons are smeared by 0.15 eV, which weakens any anomaly that comes from the Fermi surface.", "The sums over the modes are given whether or not the crystal survives to each temperature, and leave out anharmonicity, thermal expansion, the electrons' part and the spins' part.", "The sums also lack the part of the 4f electrons that are held in the core.", "The k-points can move a metal's low modes far: in our tests a denser mesh raised one by half in one metal, and made a large imaginary one real in another.", "The spectrum is that of this magnetic state, and weak moments that the real metal lacks could hide an instability.", "An instability that the Fermi surface causes between the calculated wavevectors could be missed, as could a weak one to a uniform strain.", "The Debye temperature is that of a Debye spectrum with the same mean frequency, and can lie far from the usual one, which rests on the sound waves.", "The dispersion's lines are in the reciprocal axes of the conventional cell, and run from Γ up to the wave that doubles the primitive cell. A point with * is interpolated, which is least sure for the lowest branches, and can make a real mode imaginary.", "Our tests of these vibrations against measurement had no crystal with a partly filled 4f shell in the core.", "The remaining notes are on the crystal's structure and ground state.", "Nd is calculated as trivalent, with its 4f electrons held in the core, so their moment and levels are left out. Its PAW file is pslibrary's, regenerated with an added f projector that was set by agreement with VASP."], "caution": "The crystal's structure or ground state is in some doubt; see the notes after the results.", "structure": {"cell": {"a": 4.23}, "sites": [["Nd", "1a", 0, 0, 0], ["Rh", "3c", 0, 0.5, 0.5], ["B", "1b", 0.5, 0.5, 0.5]], "relaxed_in": "r²SCAN", "starting_structure": "a measured one from the Crystallography Open Database"}, "values": {"has_imaginary_modes": false, "highest_frequency_cm-1": 602, "optical_frequencies_at_gamma_cm-1": [96, 96, 96, 147, 147, 147, 160, 160, 160, 469, 469, 469], "frequencies_at_zone_boundary_cm-1": {"R": [83, 83, 83, 130, 130, 130, 163, 163, 166, 166, 166, 246, 601, 601, 601], "X": [85, 85, 89, 89, 137, 137, 143, 146, 153, 155, 155, 193, 472, 472, 601], "M": [98, 98, 101, 121, 124, 137, 137, 152, 160, 161, 161, 228, 471, 601, 601]}, "dispersion_cm-1": {"(ζ, 0, 0)": {"ζ = 0": [0, 0, 0, 96, 96, 96, 147, 147, 147, 160, 160, 160, 469, 469, 469], "ζ = 1/8*": [25, 25, 52, 97, 97, 121, 145, 145, 148, 159, 159, 161, 470, 470, 489], "ζ = 1/4*": [49, 49, 92, 99, 99, 142, 142, 150, 153, 158, 158, 168, 471, 471, 537], "ζ = 3/8*": [70, 70, 97, 97, 123, 138, 138, 152, 155, 156, 156, 186, 472, 472, 583], "ζ = 1/2": [85, 85, 89, 89, 137, 137, 143, 146, 153, 155, 155, 193, 472, 472, 601]}, "(ζ, ζ, 0)": {"ζ = 0": [0, 0, 0, 96, 96, 96, 147, 147, 147, 160, 160, 160, 469, 469, 469], "ζ = 1/8*": [35, 39, 69, 99, 118, 124, 144, 145, 146, 158, 161, 161, 471, 488, 492], "ζ = 1/4*": [67, 69, 104, 114, 136, 139, 142, 146, 154, 156, 162, 182, 473, 535, 542], "ζ = 3/8*": [88, 95, 109, 110, 132, 137, 145, 147, 157, 159, 162, 215, 472, 582, 585], "ζ = 1/2": [98, 98, 101, 121, 124, 137, 137, 152, 160, 161, 161, 228, 471, 601, 601]}, "(ζ, ζ, ζ)": {"ζ = 0": [0, 0, 0, 96, 96, 96, 147, 147, 147, 160, 160, 160, 469, 469, 469], "ζ = 1/8*": [46, 46, 83, 119, 119, 127, 144, 144, 145, 160, 160, 160, 488, 488, 495], "ζ = 1/4": [76, 76, 131, 134, 134, 139, 141, 148, 148, 163, 163, 193, 536, 536, 547], "ζ = 3/8*": [85, 85, 104, 130, 130, 134, 160, 160, 160, 165, 165, 232, 582, 582, 587], "ζ = 1/2": [83, 83, 83, 130, 130, 130, 163, 163, 166, 166, 166, 246, 601, 601, 601]}}, "density_of_states": {"bin_width_cm-1": 40, "percent_of_modes": [0, 5, 19, 40, 12, 3, 0, 0, 0, 0, 0, 4, 4, 5, 6, 2]}, "mean_frequency_cm-1": 216, "mean_frequency_by_element_cm-1": {"Nd": 124, "Rh": 145, "B": 519}, "debye_temperature_of_the_mean_frequency_K": 414, "widest_gap_cm-1": 223, "branch_groups": [{"branches": 12, "range_cm-1": [0, 246], "kinetic_energy_percent": {"Rh": 74, "Nd": 25}}, {"branches": 3, "range_cm-1": [469, 602], "kinetic_energy_percent": {"B": 95}}], "zero_point_energy_meV_per_atom": 40.1, "vibrational_free_energy_meV_per_atom": {"50 K": 40, "100 K": 36, "200 K": 19, "298 K": -9, "600 K": -134, "1000 K": -359}, "vibrational_entropy_J_per_K_mol_atoms": {"50 K": 2.9, "100 K": 10.5, "200 K": 22.7, "298 K": 31.1, "600 K": 47.4, "1000 K": 59.9}, "isochoric_heat_capacity_J_per_K_mol_atoms": {"50 K": 7.0, "100 K": 14.8, "200 K": 20.0, "298 K": 22.2, "600 K": 24.1, "1000 K": 24.6}, "isochoric_specific_heat_at_298_K_J_per_g_K": 0.239, "mean_on_site_force_constant_N_per_m": {"Nd": 143, "Rh": 148, "B": 178}, "rms_displacement_along_one_axis_at_298_K_Å": {"Nd": 0.069, "Rh": 0.07, "B": 0.079}, "rms_displacement_along_one_axis_at_0_K_Å": {"Nd": 0.032, "Rh": 0.036, "B": 0.059}}, "ground_state": {"method": "r²SCAN", "program": "our DFT code", "energy_above_hull_meV_per_atom": 0, "magnetic_order_without_4f_moments": "ferromagnetic", "kind_of_order_is_decided_in_this_method": false}, "notes_on_the_results": {"notes": ["The zone's boundary is listed only where a wave doubles the cell. The softest mode there has 56% of its kinetic energy on Nd and 44% on Rh. Nd moves furthest.", "The forces are those of its calculated ferromagnetic order at 0 K.", "The remaining notes are on the crystal's structure and ground state.", "The magnetic order is undecided, since the lowest states are too close to rank with confidence. DFT often gives a metal weak moments, outside its 4f shells, that the real one lacks, so this one's may not be real."]}, "run_times": {"this_property": ["Our DFT code, r²SCAN single point (5 atoms, 12×12×12 k-mesh, spin-polarised): 21 s on 4 vCPUs (AMD EPYC).", "Our DFT code, r²SCAN single point, 11 runs (spin-polarised): from 71 s (5 atoms, 12×12×12 k-mesh) to 11 min (20 atoms, 432 k-points) on 16 vCPUs, summing to 40 min.", "phonopy, phonon spectrum and thermal properties from given force constants (5 atoms): 1 s on 4 vCPUs (AMD EPYC).", "phonopy, phonon density of states from given force constants (5 atoms): 2 s on 4 vCPUs (AMD EPYC).", "phonopy, phonon dispersion from given force constants (5 atoms): 1 s on 4 vCPUs (AMD EPYC).", "Together these used 11 vCPU-hours."]}}